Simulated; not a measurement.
{"formula": "Ti2Ir2PdCuAl2", "space_group": "P-4m2", "property": "electric field gradients and quadrupole couplings", "method": {"name": "r²SCAN", "program": "our DFT code", "known_error": "These runs use's own PAW data, which differ from the ground state's."}, "notes": ["The gradients are for atoms at rest. Vzz is the tensor's principal value of largest size. A coupling is the size of eQVzz/h, for the isotope's tabulated quadrupole moment Q (Stone, IAEA, INDC(NDS)-0833, 2021). A site's number counts its element's sites in the structure's order.", "Spin–orbit coupling is left out, which can move the gradients at and beside Ir. In our tests it moved some heavy elements' by next to nothing, and Bi's in Bi₂Se₃ by over half."], "caution": "Some of these results are doubtful; see the notes after them.", "structure": {"cell": {"a": 4.328, "c": 6.087}, "sites": [["Ti", "2g", 0, 0.5, 0.2552], ["Ir", "1a", 0, 0, 0], ["Ir", "1c", 0.5, 0.5, 0.5], ["Pd", "1b", 0.5, 0.5, 0], ["Cu", "1d", 0, 0, 0.5], ["Al", "2g", 0, 0.5, 0.7454]], "relaxed_in": "r²SCAN", "starting_structure": "a calculated one from the Open Quantum Materials Database"}, "values": {"sites": {"Ti": {"Vzz_1e21_V_per_m2": 0.61, "asymmetry": 0.99, "isotope": "49Ti", "quadrupole_coupling_size_MHz": 3.64, "highest_NQR_line_MHz": 0.697}, "Ir1": {"Vzz_1e21_V_per_m2": -8.98, "asymmetry": 0.0, "Vzz_axis": "along c", "isotope": "191Ir", "quadrupole_coupling_size_MHz": 177, "highest_NQR_line_MHz": 88.6}, "Ir2": {"Vzz_1e21_V_per_m2": 10.6, "asymmetry": 0.0, "Vzz_axis": "along c", "isotope": "191Ir", "quadrupole_coupling_size_MHz": 209, "highest_NQR_line_MHz": 105}, "Pd": {"Vzz_1e21_V_per_m2": 0.62, "asymmetry": 0.0, "isotope": "105Pd", "quadrupole_coupling_size_MHz": 9.9, "highest_NQR_line_MHz": 2.97}, "Cu": {"Vzz_1e21_V_per_m2": -0.81, "asymmetry": 0.0, "isotope": "63Cu", "quadrupole_coupling_size_MHz": 4.29, "highest_NQR_line_MHz": 2.15}, "Al": {"Vzz_1e21_V_per_m2": 0.38, "asymmetry": 0.68, "isotope": "27Al", "quadrupole_coupling_size_MHz": 1.34, "highest_NQR_line_MHz": 0.375}}}, "ground_state": {"method": "r²SCAN", "program": "our DFT code", "energy_above_hull_meV_per_atom": 27, "magnetic_order": "none"}, "notes_on_the_results": {"notes": ["By Löwdin's projections in our DFT code, Ir1's d orbitals hold 8.12 electrons, and dxy + dx²−y² − (dxz + dyz)/2 − dz² is +0.01, with z along the axis of Vzz; Ir2's d orbitals hold 8.10 electrons, and dxy + dx²−y² − (dxz + dyz)/2 − dz² is +0.02, with z along the axis of Vzz. These counts move charge from anions to cations, so they compare only between sites with like neighbours, and to about 0.03 electron. A positive imbalance makes Vzz more positive, but uneven p orbitals, which aren't counted, often outweigh it.", "The gradient at Pd is what is left of large parts that cancel. In our repeats of gradients over 0.3 × 10²¹ V/m² that passed our other checks, our DFT code's and VASP's sizes differed by over a quarter at 3 of 36 sites of Pd.", "The gradient at Ir1 and Ir2 is less sure than the known error says.", "At Ti, Pd, Cu and Al, a coarser mesh of k-points may change the gradient by up to a quarter, or by 0.04 × 10²¹ V/m² where it is small.", "Where the asymmetry is near 1, Vzz's sign and axis say little."]}, "run_times": {"this_property": ["Our DFT code, r²SCAN single point with electric field gradients (8 atoms, 3,528 k-points): 2.1 min on 4 vCPUs (Intel Xeon).", "Our DFT code, r²SCAN single point with electric field gradients on a coarser k-mesh as a check (8 atoms, 1,694 k-points): 50 s on 4 vCPUs (Intel Xeon).", "Our DFT code, r²SCAN single point (8 atoms, 768 k-points): 32 s on 4 vCPUs (AMD EPYC).", "Together these used 14 vCPU-minutes."]}}